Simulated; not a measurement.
{"title": "Diffusion of In through θ-TaN, by N vacancies", "series": ["Guests in θ-TaN, on the N site", "In in conducting nitrides, on a non-metal's site"], "method": "Plane-wave PAW DFT in our DFT code, in a neutral periodic cell of the ideal crystal, of fixed size, at 0 K, with no zero-point energy or spin–orbit coupling. The learned potential PET-OMat-S 1.0 proposed starting structures, and gives none of the values. r²SCAN relaxed them with quicker settings: a 2×2×2 k-mesh, a smearing of 0.2 eV, coarser grids, larger cores for a host's late metals, and plane waves that fade out around 390 eV. r²SCAN's energies are single points at those structures, on a 6×6×6 mesh (interpolated from a coarser one) with that cutoff at 510 eV and a search for lower electronic and magnetic states, and are extrapolated from a smearing of 0.1 eV to none. PBEsol, RPBE and optB86b-vdW gave single points on the coarse mesh, with spin only where r²SCAN has moments and with those structures stretched to each one's own lattice, and take r²SCAN's correction for the mesh. Tantalum has 13 valence electrons.", "search": "The potential found 7 forms and tried 33 paths between them. r²SCAN then made 7 relaxations, screened the saddles that could matter by single points, and made 7 climbing-image elastic bands, from bent starts. No saddle's vibrations were calculated. The search allows one vacancy, within 5.2 Å of the guest, and at most one host atom on a wrong site, so it leaves out clusters of vacancies. This is diffusion through the perfect lattice, while in a real film grain boundaries are often much faster.", "definitions": "The migration barrier is the highest saddle of the lowest path found on which the guest can travel without end, over the defect's lowest form. The pair has to travel as a whole, so the vacancy must also get round the guest, or leave it and come back. A binding energy is positive where the two attract. The activation energies are the highest saddle over the lone guest on its site, with and without the cost of making the vacancy, and hold at low temperature while few guests are paired. But where a vacancy costs less than the binding energy, most guests on these sites are paired in equilibrium, so the one with equilibrium vacancies counts from the pair, and equals the migration barrier. Clusters aren't allowed for. A guest that prefers another sort of site has to pay that difference too. A removed host atom goes to a reservoir at either of two limits. Each is where the host meets that pure element (body-centred cubic Ta; N₂ gas) or, if that comes first, where the other element's vacancies cost nothing. Each method has its own limits, which are named as in r²SCAN. These are outer bounds, which ignore antisites, the host's other compounds and any that the guest would form. A relaxation volume is by how much the defect would swell the crystal at a fixed shape (which the bulk modulus also assumes), and directions are on the conventional cell's three axes.", "known_errors": "Against measurements, the main method's activation energies with equilibrium vacancies, taken at a pure element's chemical potential or midway between the two and not at these records' narrower limits, were 51% off on average (2.25 eV, and at worst 101% too high, for Mo in MoSi₂) for 10 cases in TiC, ZrC, NbC, NiAl, MoSi₂, TiSi₂, CoSi₂ and TiN, and 9 were too high. That misses our mark for the values. The other functionals erred alike. The cell's size and the search's limits explain a part. The rest, which wasn't tested, is probably that real samples are off stoichiometry, and diffuse by clusters of defects or along boundaries. So diffusion in a real film may be many decades faster. The barrier wasn't checked apart from the other terms. In tests, a final mesh 1.6 times as dense moved 9 barriers by 0.01 eV on average (0.4% of their size, and 0.03 eV at most), and 21 vacancies' formation energies by 0.03 eV on average (1.4% of their size, and 0.13 eV at most). Cells of twice the size moved 14 barriers by 0.09 eV on average (3.0% of their size, and 0.39 eV at most), and 12 vacancies' formation energies by 0.07 eV on average (2.3% of their size, and 0.29 eV at most). VASP in our DFT code's place moved 7 barriers by 0.01 eV on average (0.3% of their size, and 0.02 eV at most), and 4 vacancies' formation energies by 0.01 eV on average (0.3% of their size, and 0.02 eV at most). The search can miss a lower path or form. Of 53 routes that a test searched again, twice as hard and with other potentials, 4 ended with a saddle or a resting form over 0.1 eV lower, and 2 with one that much higher, by up to 23% of the barrier. Binding energies are less sure in proportion. The denser mesh moved 7 of them by 0.03 eV on average (9% of their size, and 0.06 eV at most), and the larger cells moved 10 by 0.04 eV (10%, and 0.14 eV at most).", "doubts": ["Some of these results are doubtful; see the notes after them."], "host": {"name": "θ-TaN", "structure": "WC type", "space_group": "P-6m2 (187)", "r²SCAN lattice constants, Å": [2.936, 2.936, 2.885], "r²SCAN bulk modulus, GPa": 357, "supercell": "128 sites, at least 11.54 Å from their images", "formation energy, eV per atom": {"r²SCAN": -1.33, "PBEsol": -1.33, "RPBE": -0.94, "optB86b-vdW": -1.33}, "r²SCAN mean Bader charges, e": {"Ta": 1.66, "N": -1.66}, "r²SCAN chemical potentials, in eV from the pure elements'": {"Ta-rich": {"Ta": 0.0, "N": -2.65}, "N-rich": {"Ta": -2.65, "N": 0.0}}}, "values": {"migration barrier, eV": {"r²SCAN": 4.26, "PBEsol": 3.86, "RPBE": 3.8, "optB86b-vdW": 3.89}, "vacancy's formation energy, eV": {"against pure N": {"r²SCAN": 5.17, "PBEsol": 5.04, "RPBE": 4.18, "optB86b-vdW": 5.05}, "Ta-rich": {"r²SCAN": 2.52, "PBEsol": 2.37, "RPBE": 2.29, "optB86b-vdW": 2.38}, "N-rich": {"r²SCAN": 5.17, "PBEsol": 5.04, "RPBE": 4.18, "optB86b-vdW": 5.05}}, "activation energy with equilibrium vacancies, eV": {"Ta-rich": {"r²SCAN": 5.78, "PBEsol": 5.34, "RPBE": 5.19, "optB86b-vdW": 5.37}, "N-rich": {"r²SCAN": 8.43, "PBEsol": 8.0, "RPBE": 7.08, "optB86b-vdW": 8.04}}, "binding energy of the lowest pair, eV": {"r²SCAN": 1.01, "PBEsol": 0.9, "RPBE": 0.9, "optB86b-vdW": 0.9}, "activation energy at a fixed concentration of vacancies, eV": {"r²SCAN": 3.26, "PBEsol": 2.96, "RPBE": 2.9, "optB86b-vdW": 2.98}, "r²SCAN binding energy of a pair 5.09 Å apart, partly with the quicker settings, eV": 0.42, "the path's highest hop that moves the guest": {"in which": "the guest moves 2.69 Å", "its top over the lowest pair, eV": {"r²SCAN": 2.53, "PBEsol": 2.45, "RPBE": 2.36, "optB86b-vdW": 2.42}}, "directions": "That barrier is for travel within the (0 0 1) plane or any equivalent. A vacancy that goes further than 5.2 Å from the guest wasn't tried, and might open more directions at that barrier.", "migration barrier in all three dimensions (an upper bound), eV": {"r²SCAN": 4.8, "PBEsol": 4.77, "RPBE": 4.66, "optB86b-vdW": 4.78}, "agreement": "r²SCAN, PBEsol, RPBE and optB86b-vdW put the migration barrier from 3.80 to 4.26 eV, a spread of 11% of r²SCAN's value."}, "rates": {"about": "Each is log₁₀ of a rate in s⁻¹, as ν exp(−E/kT) with that functional's energy. ν is 13 THz, the frequency in a sine-shaped well of the limiting hop's r²SCAN height, length and mass. That leaves out the entropy and the number of equivalent hops, which can add two or more decades, and an error of 0.1 eV is 0.75 decades at 400 °C.", "one pair's passages over the highest saddle": {"100 °C": {"r²SCAN": -44.5, "PBEsol": -39.0, "RPBE": -38.2, "optB86b-vdW": -39.4}, "400 °C": {"r²SCAN": -18.8, "PBEsol": -15.8, "RPBE": -15.4, "optB86b-vdW": -16.0}, "800 °C": {"r²SCAN": -6.9, "PBEsol": -5.0, "RPBE": -4.8, "optB86b-vdW": -5.2}}}, "the lowest form, in r²SCAN": {"form": "The guest is on a site of N, 0.12 Å from its centre. Empty site: N (2.8 Å from the guest).", "guest's nearest atoms' distances, Å": {"Ta": [2.41, 2.41, 2.44, 2.44, 2.47, 2.47], "N": [2.94, 2.94, 2.98, 2.98, 3.03, 3.05, 3.09]}, "guest's Bader charge, e": -0.76, "guest's Bader volume, Å³": 16.0, "guest's moment, μB": 0.0, "relaxation volume, Å³": 20.4, "atoms around the guest (x y z from it, Å)": "Ta -0.08 -1.78 -1.62; Ta -0.08 -1.78 1.62; Ta 1.55 1.04 -1.57; Ta 1.55 1.04 1.57; Ta -1.63 1.02 -1.55; Ta -1.63 1.02 1.55; N -1.53 -2.50 0.00; N 2.94 0.14 0.00; N -0.06 0.11 -2.97; N -0.06 0.11 2.97; N -3.02 0.12 0.00; N 1.45 2.68 0.00; N -1.56 2.67 0.00"}, "the highest saddle, in r²SCAN": {"on a hop in which": "an atom of N moves 3.05 Å", "that atom's nearest atoms' distances, Å": {"Ta": [2.01, 2.14, 2.18, 2.41, 2.51], "In": [2.1]}, "guest's nearest atoms' distances, Å": {"N": [2.1], "Ta": [2.39, 2.39, 2.46, 2.47, 2.5, 2.52]}, "guest's Bader charge, e": -0.34, "guest's Bader volume, Å³": 14.2, "guest's moment, μB": 0.01, "relaxation volume, Å³": 22.2, "atoms around the guest (x y z from it, Å)": "N 1.63 -1.31 0.17; Ta -1.58 0.80 1.60; Ta -1.58 0.81 -1.60; Ta 1.76 0.80 1.52; Ta 1.67 0.84 -1.61; Ta 0.08 -1.96 -1.56; Ta 0.07 -2.01 1.53; N -1.46 2.45 0.00; N 1.57 2.46 -0.02; N -2.94 -0.10 0.00; N 0.07 -0.14 2.96; N 0.06 -0.11 -2.99; N -1.40 -2.70 0.00"}, "path": {"about": "Energies here are r²SCAN's with the quicker settings, over form A, which is the lowest with the final ones. These hops can be repeated without end, and each round advances the guest by 2.54 Å along [1 2 0] on average.", "forms": {"A": {"energy, eV": 0.0, "form": "The guest is on a site of N, 0.12 Å from its centre. Empty site: N (2.8 Å from the guest)."}}, "hops": [{"from": "A", "to": "A", "in which": "an atom of N moves 3.05 Å", "top, eV": 4.23}, {"from": "A", "to": "A", "in which": "an atom of N moves 2.95 Å", "top, eV": 4.06}, {"from": "A", "to": "A", "in which": "the guest moves 2.69 Å", "top, eV": 2.46}]}, "notes_on_the_results": {"doubts": ["In r²SCAN the guest and a vacancy on the N sites still attract by 0.42 eV when 5.09 Å apart. If that comes from the cell's size, that site's solution, binding and activation energies are off by up to as much.", "The final run for another saddle fell 0.21 eV into another electronic or magnetic state, and the atoms weren't relaxed again."]}, "run_times": ["r²SCAN relaxation of the perfect supercell, in our DFT code (128 atoms): 56 s on 16 vCPUs (AMD EPYC).", "r²SCAN single points at the full cutoff, on the fine mesh with a search for lower electronic states, and on the coarse mesh, in our DFT code, 2 runs (127 to 128 atoms): 532 to 615 s each on 16 vCPUs (AMD EPYC).", "single points in PBEsol, RPBE, optB86b-vdW, in our DFT code, 2 runs (127 to 128 atoms): 117 to 130 s each on 8 vCPUs (AMD EPYC).", "relaxations of a reference crystal or molecule in each functional, in our DFT code, 8 runs (1 to 2 atoms): 5 to 23 s each on 8 vCPUs (AMD EPYC).", "a search for forms and paths with the learned potential PET-OMat-S 1.0, which only proposes structures (127 atoms): 847 s on 8 vCPUs (AMD EPYC).", "a stretch of the search for the lowest path, which is many r²SCAN relaxations and elastic bands, in our DFT code (127 atoms): 150 s on one H100.", "r²SCAN single points at the full cutoff, on the fine mesh with a search for lower electronic states, and on the coarse mesh, in our DFT code, 7 runs (127 to 128 atoms): 41 to 108 s each on one H100.", "single points in PBEsol, RPBE, optB86b-vdW, in our DFT code, 2 runs (127 to 128 atoms): 32 to 103 s each on one H100.", "a search for single sites' forms with the learned potential PET-OMat-S 1.0, which only proposes structures, 2 runs (127 to 128 atoms): 65 to 379 s each on 4 vCPUs (AMD EPYC).", "r²SCAN relaxations of one site, in our DFT code, 2 runs (127 to 128 atoms): 54 to 56 s each on 8 vCPUs (AMD EPYC)."]}